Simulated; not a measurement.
{"formula": "BaSrS2", "space_group": "P4/mmm", "property": "band gap under pressure", "method": {"name": "r²SCAN+rVV10, from cells of slightly less and more volume with the shape and atoms relaxed, at 0 K", "program": "dft", "known_error": "In our tests of r²SCAN on nine mostly stiff crystals without moments, the gap's dE/d ln V was on average 1.0 eV from the measured one and its dE/dP 7 meV per GPa, though a soft crystal's error per GPa can be many times that."}, "notes": ["The remaining notes are on the crystal's structure and ground state.", "The gap in r²SCAN+rVV10 is typically 20 to 30% too narrow, by our tests."], "caution": "The crystal's structure or ground state is in some doubt; see the notes after the results.", "values": {"gap_slope_with_pressure_meV_per_GPa": -40.1, "gap_slope_with_log_volume_eV": 2.0, "least_direct_gap_slope_with_log_volume_eV": 2.0, "hydrostatic_bulk_modulus_GPa": 49.9}, "structure": {"cell": {"a": 4.401, "c": 6.221}, "sites": [["Ba", "1a", 0, 0, 0], ["Sr", "1d", 0.5, 0.5, 0.5], ["S", "1b", 0, 0, 0.5], ["S", "1c", 0.5, 0.5, 0]], "relaxed_in": "r²SCAN+rVV10", "starting_structure": "a calculated one from the Open Quantum Materials Database"}, "ground_state": {"method": "r²SCAN+rVV10", "program": "dft", "energy_above_hull_meV_per_atom": 36, "band_gap_eV": 2.6, "magnetic_order": "none"}, "notes_on_the_results": {"notes": ["With 2% less and more volume (steps of 0.02 in ln V), and the shape and atoms relaxed, the pressure changes by +1.04 and −0.95 GPa, which is a bulk modulus of 49.9 GPa. Each 1% of volume changes a by 0.33% and c by 0.33%.", "The r²SCAN+rVV10 gap changes by −41 meV when squeezed and by +39 meV when stretched, so dE/d ln V is 2.00 eV and dE/dP is −40.1 meV per GPa.", "The gap stays direct, so the least direct gap has nearly the same slope.", "The remaining notes are on the crystal's structure and ground state.", "Another structure of this formula, one from Alexandria in space group R-3m, lies 23 meV per atom below the crystal."]}, "run_times": {"this_property": ["r²SCAN+rVV10 relaxation in a fixed cell, 5 runs (4 atoms, 294 k-points, 1 step): 6 to 7 s each on 4 vCPUs (AMD EPYC), summing to 34 s.", "r²SCAN+rVV10 single point with band energies, 3 runs (4 atoms, 72 k-points, bands at 42 k-points): 6 to 7 s each on 4 vCPUs (AMD EPYC), summing to 19 s.", "Together these used 3.5 vCPU-minutes."]}}